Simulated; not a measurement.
{"formula": "Co2HfAl", "space_group": "Fm-3m", "property": "phonon-limited electrical resistivity", "method": {"name": "An attempt at harmonic phonons and their coupling to each spin's electrons by linear response in PBEsol, without spin–orbit coupling, and then at the Boltzmann equation with the spins held as they came out, whose result our own script scales to the converged plasma energies", "program": "dft"}, "notes": ["Magnons and disorder of the spins are left out. They add to the resistivity and mix the two spins' currents, the more so the nearer the ordering temperature is, which isn't calculated here.", "These numbers are for spins that are held in order, which can itself make directions differ. If the real crystal orders only below 300 K, or not at all, then at 300 K its current isn't polarised, and any disordered moments may scatter more than the phonons do.", "It's in PBEsol since we don't run r²SCAN's linear response on magnets.", "The remaining notes are on the crystal's structure and ground state.", "r²SCAN can give a metal moments that are too large, or that the real one lacks, and can choose the wrong order."], "caution": "Some of these results are doubtful; see the notes after them.", "values": {"resistivity_300K_microohm_cm": null}, "structure": {"cell": {"a": 6.029}, "sites": [["Co", "8c", 0.25, 0.25, 0.25], ["Hf", "4a", 0, 0, 0], ["Al", "4b", 0.5, 0.5, 0.5]], "relaxed_in": "r²SCAN", "starting_structure": "a calculated one from the Materials Project"}, "ground_state": {"method": "r²SCAN", "program": "dft", "energy_above_hull_meV_per_atom": 0, "magnetic_order": "antiferromagnetic"}, "notes_on_the_results": {"notes": ["No value is given. PBEsol loses or turns 59% of its moments, so the response would be of another state than the ground state's. Either state may be the real one.", "The run's numbers follow all the same. They may be far off.", "The DFT code relaxed the crystal again in PBEsol, starting from the ground state's magnetic order, where its volume is 3.4% smaller. The moments within its atoms' spheres are 59% below the ground state's. Linear response gave its harmonic phonons and their coupling to each spin's electrons, on a mesh that stands for a supercell 12 Å wide.", "With the spins held as they came out, the Boltzmann equation gives a perfect crystal 21.9 μΩ cm from phonons at 300 K, as the inverse of its mean conductivity. It is 23.7 in the plane of a and b, and 19.0 along c. The mean free path, weighted by the current, is 6.96 nm.", "Carriers, in PBEsol: those of each spin have a plasma energy of 2.65 eV and 0.31 states per eV per atom, with λ = 0.22 and λ_tr = 0.27. λ_tr counts each collision by how much it turns the current.", "The two spins conduct alike along every direction, so the current isn't polarised.", "By Drude's formula, the resistivity is scaled from the plasma energies on the Fermi surface's mesh to the converged ones. On half as many points along each axis of that mesh, it differs by up to 2%. For a spin that carries much of the current, the density of states on the mesh for the Fermi surface is 7% below the converged one, so λ is probably about as much too low. The phonons' own mesh wasn't refined. At q = (0.5, 0.5, 0), q = (0.5, 0.5, 0.5), q = (1, 0, 0) and q = (1, 0, 0.5) in the reciprocal axes of the cell that is given, where a distortion would double the magnetic cell, the phonons are merely interpolated, so an instability there could be missed.", "The remaining notes are on the crystal's structure and ground state.", "In its magnetic order, a distortion strains the crystal by up to 2.1%, which is averaged out in the structure that is given."], "on_the_method": {"known_error": "It leaves out magnons and disorder of the spins, and in our tests it gave 0.24 to 0.79 times the measured resistivities of seven magnets that are ordered at 300 K, and Fe's current a polarisation of 21%, against 77% measured in a film (arXiv:2412.20531). Those runs had passed the checks that this one failed."}}, "run_times": {"this_property": ["PBEsol single point, 3 runs (8 atoms): from 7 s (810 k-points) to 16 s (810 k-points, spin-polarised) on 4 vCPUs, summing to 33 s.", "PBEsol relaxation, 2 runs (8 atoms): 10 s (360 k-points, 7 steps) and 23 s (810 k-points, spin-polarised, 5 steps) on 4 vCPUs (Intel Xeon 6975P-C).", "PBEsol DFPT electron–phonon coupling with its ground state and Boltzmann resistivity (8 atoms, 486 k-points, 18-point q-mesh, 9,216-point fine k- and q-mesh, spin-polarised): 23 min on 60 vCPUs (Intel Xeon).", "Together these used 23 vCPU-hours."]}}